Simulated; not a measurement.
{"formula": "SrMgAu2Ga", "space_group": "I-4m2", "property": "surface energy and work function", "of": {"face": "(0 0 1)", "termination": "half a plane of Sr, with Au at 1.40 Å beneath it as cut"}, "method": {"name": "r²SCAN on a slab", "program": "dft", "known_error": "In our r²SCAN tests, work functions were 0.2 eV too low on average and up to 0.7 (37 faces of 16 crystals), and five elements' mean surface energies within 21% of measurement; compounds' are untested."}, "notes": ["The surface stress is rough: in our test on one face of a metal, it went from 0.8 to 1.9 N/m with the mesh and the thickness.", "The cut leaves half of one plane on each side, and a face that ends in a whole plane can have very different values.", "The cut breaks 21.3 Sr–Au (3.37 Å), 10.7 Sr–Ga (3.69 Å), 10.7 Sr–Mg (3.69 Å) and 5.3 Au–Au (2.81 Å) bonds per nm², for the two new faces together.", "The slab is bare and stoichiometric. A learned potential (PET-OMat) chose its cut and starting positions, from which r²SCAN relaxed it. A reconstruction may have been missed, and no other thickness was tried.", "The values leave out spin–orbit coupling."], "values": {"surface_energy_J_per_m2": 0.99, "work_function_eV": 2.08, "tensile_surface_stress_averaged_over_directions_N_per_m": -0.1, "outer_atoms_move_out_from_slab_middle_A": {"Sr": -0.31}}, "structure": {"cell": {"a": 4.329, "c": 11.967}, "sites": [["Sr", "2a", 0, 0, 0], ["Mg", "2c", 0, 0.5, 0.25], ["Au", "4e", 0, 0, 0.3827], ["Ga", "2d", 0, 0.5, 0.75]], "relaxed_in": "r²SCAN", "starting_structure": "a calculated one from the Alexandria database", "slab": {"atoms": 30, "thickness_A": 18.0, "surface_cell": {"a": 6.12, "b": 6.12, "gamma": 90.0}}}, "ground_state": {"method": "r²SCAN", "program": "dft", "energy_above_hull_meV_per_atom": 22, "magnetic_order": "none"}, "notes_on_the_results": {"notes": ["Another cut of this face gives 0.98 J/m², as the mean of its two sides.", "Another cut of this face gives 0.94 J/m², as the mean of its two sides."]}, "run_times": {"this_property": ["The learned potential PET-OMat, first guess at the structure, which DFT may not use (5 atoms): 7 s on 4 vCPUs (Intel Xeon).", "The learned potential PET-OMat, screening and relaxations of candidate slabs, 3 runs (at most 112 atoms): from 34 s (1 face) to 2.4 min (13 faces) on 16 vCPUs, summing to 3.6 min.", "r²SCAN relaxation in a fixed cell, 6 runs (cell with vacuum): from 19 s (15 atoms, 81 k-points, 4 steps) to 3.3 min (40 atoms, 27 k-points, 6 steps) on 16 vCPUs, summing to 7.9 min.", "r²SCAN single point, 8 runs: from 25 s (10 atoms, 891 k-points) to 1.9 min (40 atoms, 65 k-points, cell with vacuum) on 16 vCPUs, summing to 7.7 min.", "r²SCAN single point, 3 runs (5 atoms): from 68 s (1,859 k-points) to 2.9 min (1,944 k-points) on 4 vCPUs (Intel Xeon), summing to 6.2 min.", "Together these used 5.5 vCPU-hours.", "These runs were for 6 cuts of its faces together."]}}